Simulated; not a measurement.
{"material": "amorphous La₀.₆Ba₀.₄O₁.₃ on Ge", "family": "amorphous insulators on silicon, germanium and other cubic channels", "design": {"channel": "Ge", "host": "La", "guest": "Ba", "share": 0.4, "nitrogen": 0}, "what": "one cell of amorphous La₀.₆Ba₀.₄O₁.₃", "formula": "Ba16La24O52", "method": "Quenched from the melt with the learned potential PET-MAD, which also gave the vibrations, and relaxed with its cell in r²SCAN (our DFT code). The gap with vibrations is from one snapshot, so its difference from the gap at rest is noisy. A gap is at Γ. It passes over one filled level for every 20 anions, and up to as many empty ones that are spread over fewer than ten atoms. The optical permittivity is from r²SCAN in VASP.", "check_against_measurements": {"summary": "This method failed its check, against internal photoemission from one group on 12 channels and photoemission from seven groups on silicon. Between channels, a change in the insulator's conduction edge over the channel's valence edge was 0.68 eV off (root mean square), where 0.5 was allowed and predicting no change gives 0.70. A change of insulator was 0.69 eV off for electrons, against 0.64, and 0.87 for holes, against 0.92. Without silica, both were about twice as far off as predicting no change. Against internal photoemission, the conduction edges of insulators other than silica lay 0.5 eV too low on silicon, on average, and 0.5 eV too high on germanium. Barriers for holes were 0.7 eV too high on average, and Al₂O₃'s and HfO₂'s on silicon 0.9 to 2.3 eV too high. Nine of the alloy channels weren't compared, SiGe among them. The channel's gap, which the barrier for electrons subtracts, is unchecked, as are the density, the permittivity and the bonds.", "properties": {}}, "caveats": ["By our own rule, a cell is partly crystallised if its cations' strongest Bragg peak is over half a perfect crystal's. Glassy ones have 0.15 to 0.4 of it, and some lie between.", "The hybrid's gaps of these glasses can miss those of real films by about 2 eV either way. Silica's is 9.9 eV against a measured 8.9 (Afanas'ev and Stesmans, 2000)."], "quench_ps": 13.8, "partly_crystallised": false, "density_g_cm3": 5.31, "optical_permittivity_zz": 3.67, "gap_ev": {"r2scan": 2.657, "hse06": 3.49, "dielectric_dependent_pbe0": 4.389, "dielectric_dependent_pbe0_with_vibrations": 4.32}, "cations": {"Ba": {"anions_around": 5.188, "median_bond_angstrom": 2.695}, "La": {"anions_around": 5.667, "median_bond_angstrom": 2.414}}, "largest_force_left_ev_angstrom": 0.034, "structure_from_learned_potential": {"lattice_angstrom": [[12.502, 0.0, 0.0], [0.0, 12.502, 0.0], [0.0, 0.0, 12.502]], "sites_fractional": [["Ba", 0.6411, 0.177, 0.6954], ["La", 0.4545, 0.1155, 0.4678], ["La", 0.4191, 0.1502, 0.182], ["Ba", 0.1518, 0.4119, 0.0936], ["La", 0.6486, 0.8737, 0.1532], ["Ba", 0.7086, 0.1098, 0.3025], ["La", 0.4503, 0.9123, 0.7316], ["La", 0.1399, 0.7218, 0.2442], ["O", 0.986, 0.6219, 0.3773], ["Ba", 0.402, 0.3677, 0.9555], ["O", 0.5994, 0.8111, 0.6807], ["O", 0.8112, 0.0364, 0.711], ["Ba", 0.8648, 0.574, 0.1931], ["La", 0.411, 0.4142, 0.6195], ["O", 0.2337, 0.2439, 0.8731], ["O", 0.0414, 0.9811, 0.8669], ["O", 0.7584, 0.2992, 0.2532], ["La", 0.6273, 0.1037, 0.9785], ["O", 0.2764, 0.2837, 0.6266], ["La", 0.3845, 0.6087, 0.1305], ["La", 0.3266, 0.6946, 0.5322], ["O", 0.7878, 0.9613, 0.4467], ["Ba", 0.1752, 0.1629, 0.5006], ["O", 0.7318, 0.465, 0.6217], ["O", 0.5466, 0.2472, 0.0645], ["La", 0.645, 0.3552, 0.4461], ["La", 0.5973, 0.6787, 0.9507], ["O", 0.2822, 0.5359, 0.9969], ["La", 0.164, 0.9514, 0.7179], ["La", 0.608, 0.6171, 0.6488], ["O", 0.5475, 0.9864, 0.3562], ["Ba", 0.8694, 0.2717, 0.0735], ["O", 0.5214, 0.2432, 0.3226], ["Ba", 0.3709, 0.8887, 0.3048], ["O", 0.5078, 0.7616, 0.1118], ["O", 0.509, 0.9991, 0.0964], ["La", 0.3761, 0.8943, 0.0197], ["La", 0.9181, 0.3141, 0.3631], ["O", 0.7762, 0.2249, 0.4917], ["La", 0.853, 0.5519, 0.5164], ["O", 0.4474, 0.7819, 0.8829], ["O", 0.703, 0.6298, 0.8078], ["O", 0.3017, 0.2872, 0.148], ["O", 0.9812, 0.1417, 0.3856], ["O", 0.9837, 0.794, 0.1827], ["O", 0.0381, 0.1244, 0.6622], ["O", 0.7259, 0.6982, 0.512], ["O", 0.7639, 0.4599, 0.0498], ["O", 0.953, 0.3142, 0.8414], ["O", 0.2644, 0.7999, 0.6805], ["La", 0.1707, 0.0982, 0.9649], ["Ba", 0.888, 0.8066, 0.3644], ["O", 0.9792, 0.3986, 0.2092], ["La", 0.6036, 0.6292, 0.3611], ["O", 0.4716, 0.3177, 0.7715], ["O", 0.7214, 0.8249, 0.9847], ["O", 0.4819, 0.7561, 0.4427], ["La", 0.6272, 0.8796, 0.4986], ["La", 0.3571, 0.1719, 0.7569], ["O", 0.4216, 0.5932, 0.6898], ["O", 0.753, 0.036, 0.1114], ["Ba", 0.135, 0.1511, 0.2388], ["O", 0.5059, 0.5115, 0.2501], ["O", 0.7519, 0.2033, 0.8856], ["O", 0.5176, 0.0571, 0.8298], ["O", 0.2799, 0.7772, 0.1344], ["O", 0.0179, 0.1305, 0.0618], ["O", 0.3027, 0.0406, 0.6267], ["O", 0.5341, 0.503, 0.4924], ["O", 0.518, 0.2681, 0.5504], ["O", 0.155, 0.3184, 0.3625], ["Ba", 0.9247, 0.9309, 0.0495], ["La", 0.9226, 0.1326, 0.8244], ["O", 0.7223, 0.7436, 0.2646], ["O", 0.5231, 0.5248, 0.0208], ["O", 0.9864, 0.4165, 0.5202], ["Ba", 0.298, 0.6581, 0.8318], ["O", 0.3133, 0.0938, 0.3451], ["Ba", 0.3618, 0.3868, 0.3344], ["Ba", 0.0889, 0.3412, 0.7018], ["La", 0.1224, 0.4908, 0.4049], ["Ba", 0.7697, 0.8396, 0.7808], ["O", 0.7575, 0.501, 0.369], ["O", 0.2748, 0.0369, 0.1038], ["O", 0.2719, 0.5189, 0.5104], ["O", 0.2218, 0.5473, 0.238], ["Ba", 0.7725, 0.4229, 0.8379], ["O", 0.2243, 0.7749, 0.3965], ["O", 0.5437, 0.0158, 0.5951], ["La", 0.6227, 0.3992, 0.147], ["La", 0.8841, 0.0851, 0.5409], ["O", 0.2845, 0.9837, 0.8531]]}, "structure_after_r2scan": {"lattice_angstrom": [[12.531, 0.396, 0.058], [0.396, 12.42, 0.552], [0.058, 0.552, 12.823]], "sites_fractional": [["Ba", 0.6362, 0.179, 0.6826], ["La", 0.4417, 0.1117, 0.4664], ["La", 0.422, 0.1489, 0.1794], ["Ba", 0.1508, 0.4324, 0.1253], ["La", 0.6554, 0.864, 0.1422], ["Ba", 0.7034, 0.0965, 0.2854], ["La", 0.4515, 0.9157, 0.7279], ["La", 0.1488, 0.7303, 0.2448], ["O", 0.974, 0.5919, 0.3794], ["Ba", 0.3917, 0.3722, 0.954], ["O", 0.5894, 0.8025, 0.6656], ["O", 0.8058, 0.0355, 0.6992], ["Ba", 0.8611, 0.5869, 0.1833], ["La", 0.4126, 0.4204, 0.6157], ["O", 0.2355, 0.2529, 0.8794], ["O", 0.0423, 0.0024, 0.8727], ["O", 0.7576, 0.285, 0.236], ["La", 0.6263, 0.1114, 0.9677], ["O", 0.2607, 0.3039, 0.6423], ["La", 0.3838, 0.6103, 0.1284], ["La", 0.3274, 0.7078, 0.5366], ["O", 0.7877, 0.9519, 0.438], ["Ba", 0.1551, 0.1974, 0.5186], ["O", 0.7435, 0.46, 0.6591], ["O", 0.5466, 0.2489, 0.0569], ["La", 0.6266, 0.3415, 0.4191], ["La", 0.6239, 0.6561, 0.9694], ["O", 0.2701, 0.5478, 0.0029], ["La", 0.168, 0.9611, 0.7259], ["La", 0.6146, 0.613, 0.6557], ["O", 0.5381, 0.9888, 0.3548], ["Ba", 0.876, 0.2502, 0.06], ["O", 0.5217, 0.2372, 0.3107], ["Ba", 0.3724, 0.8925, 0.2963], ["O", 0.5162, 0.7536, 0.1163], ["O", 0.5153, 0.0001, 0.0907], ["La", 0.3895, 0.9006, 0.0151], ["La", 0.9049, 0.3233, 0.3339], ["O", 0.7665, 0.2266, 0.4861], ["La", 0.8447, 0.5121, 0.5207], ["O", 0.4627, 0.7887, 0.8856], ["O", 0.7033, 0.6324, 0.8126], ["O", 0.3152, 0.305, 0.1522], ["O", 0.9805, 0.1527, 0.3886], ["O", 0.9781, 0.7773, 0.1847], ["O", 0.0343, 0.0894, 0.6443], ["O", 0.7287, 0.6778, 0.5066], ["O", 0.7359, 0.5042, 0.0496], ["O", 0.9672, 0.2986, 0.8519], ["O", 0.2731, 0.8077, 0.6862], ["La", 0.1638, 0.1047, 0.9715], ["Ba", 0.8835, 0.7834, 0.3707], ["O", 0.9613, 0.3828, 0.174], ["La", 0.6018, 0.623, 0.3624], ["O", 0.4701, 0.3097, 0.7707], ["O", 0.7358, 0.8099, 0.9937], ["O", 0.4823, 0.7558, 0.4385], ["La", 0.6245, 0.8732, 0.4915], ["La", 0.3528, 0.1768, 0.761], ["O", 0.4274, 0.5901, 0.686], ["O", 0.7532, 0.0339, 0.0982], ["Ba", 0.135, 0.1501, 0.2504], ["O", 0.5132, 0.4996, 0.2564], ["O", 0.7544, 0.2027, 0.8717], ["O", 0.5342, 0.0416, 0.8245], ["O", 0.2831, 0.7851, 0.1324], ["O", 0.0227, 0.109, 0.0891], ["O", 0.3038, 0.0557, 0.631], ["O", 0.5519, 0.4974, 0.5], ["O", 0.4945, 0.2691, 0.5337], ["O", 0.1411, 0.3389, 0.3501], ["Ba", 0.9291, 0.9281, 0.0475], ["La", 0.9212, 0.1343, 0.7931], ["O", 0.7258, 0.7342, 0.2689], ["O", 0.506, 0.5209, 0.0183], ["O", 0.0131, 0.4193, 0.5625], ["Ba", 0.3286, 0.6616, 0.8378], ["O", 0.3103, 0.1005, 0.3429], ["Ba", 0.3553, 0.38, 0.3308], ["Ba", 0.1111, 0.3872, 0.7495], ["La", 0.125, 0.4937, 0.4341], ["Ba", 0.7319, 0.8563, 0.789], ["O", 0.7601, 0.4746, 0.3662], ["O", 0.2847, 0.0471, 0.1028], ["O", 0.2765, 0.5376, 0.5214], ["O", 0.233, 0.558, 0.25], ["Ba", 0.7814, 0.4204, 0.8449], ["O", 0.2214, 0.7855, 0.3926], ["O", 0.5477, 0.0141, 0.5876], ["La", 0.6159, 0.3959, 0.1401], ["La", 0.8776, 0.0738, 0.5256], ["O", 0.2859, 0.9972, 0.8593]]}, "run_times": ["r²SCAN and HSE06 on the channel's crystal in our DFT code (8 atoms): 44 s on 16 vCPUs (Intel Xeon).", "melt, quench and vibrations of the glass with PET-MAD, 6 runs (92 atoms): 1,150 to 1,596 s each on 4 vCPUs (AMD EPYC).", "r²SCAN relaxation of the glass in our DFT code, 6 runs (92 atoms): 134 to 683 s each on 16 vCPUs (AMD EPYC, Intel Xeon).", "levels of the glass in our DFT code, once with HSE06 and twice with dielectric-dependent PBE0, 6 runs (92 atoms): 277 to 799 s each on 16 vCPUs (AMD EPYC, Intel Xeon).", "melt and quench of the insulator on the channel with PET-MAD, 10 runs (212 atoms): 581 to 972 s each on 16 vCPUs (AMD EPYC, Intel Xeon).", "r²SCAN relaxation of the stack in our DFT code, 10 runs (212 atoms): 430 to 1,170 s each on 16 vCPUs (AMD EPYC, Intel Xeon)."]}